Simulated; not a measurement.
{"formula": "Ca5PtAg2", "space_group": "Pbam", "property": "optical response and colour of a metal", "method": {"name": "r²SCAN", "program": "dft", "known_error": "In our tests on 21 metals, its reflectance near 633 nm missed the measured one by 4 percentage points in the median, but by 19 to 28 in copper, TiN and AuAl₂, and in an earlier test by 38 in VN."}, "notes": ["The spectrum is that of independent particles, without local fields or spin–orbit coupling. The free electrons' damping isn't calculated, but taken as 0.1 eV. The transitions between bands are smeared by 0.1 eV, and their lifetimes, which would smooth peaks and dips, are left out.", "A reflectance is a flat surface's at normal incidence, and the colour is that of its mirror reflection in daylight. They and ε are means over polarisations. The film is free-standing and has that mean ε, and the sunlight is AM1.5G. The sphere is far smaller than the wavelength, and a value for a range is a mean over photon energy.", "r²SCAN puts the filled d bands of Ag too high, so any transitions from them begin too low, in a true metal by some tenths of an eV.", "The lowest plasmon is taken as the first energy at which ε₁ rises through zero with an ε₂ under 2, or under 5 if that zero is sharp. The strongest peak of energy loss can lie far higher. Over 8 eV ε₁ often grazes zero, so the plasmon can be many eV wide, and another zero could have counted. Its energy hasn't been tested against measurement."], "structure": {"cell": {"a": 7.977, "b": 12.698, "c": 4.532}, "sites": [["Ca", "2a", 0, 0, 0], ["Ca", "4g", 0.1555, 0.3004, 0], ["Ca", "4h", 0.1758, 0.5832, 0.5], ["Pt", "2c", 0, 0.5, 0], ["Ag", "4h", 0.0543, 0.8313, 0.5]], "relaxed_in": "r²SCAN", "starting_structure": "a calculated one from the Alexandria database"}, "values": {"unscreened_plasma_energy_of_free_electrons_eV": 3.17, "least_unscreened_plasma_energy_over_polarisations_eV": 2.83, "polarisation_of_plasmon_and_onset": "along c", "lowest_plasmon_eV": 10.35, "interband_onset_eV": null, "reflectance_percent": {"450 nm": 55, "550 nm": 65, "633 nm": 70, "650 nm": 70}, "permittivity_at_633_nm": {"ε1": -9.9, "ε2": 8.4}, "interband_ε2": {"0.5 eV": 63, "0.75 eV": 47, "1 eV": 35, "1.25 eV": 24, "1.5 eV": 17, "2 eV": 7.8, "3 eV": 3.4, "5 eV": 3.0}, "plasmonic_quality_−ε1/ε2_at_633_nm": 1.2, "colour_CIELAB": {"L*": 84, "a*": 1, "b*": 9, "C*": 9}, "sunlight_absorbed_by_an_opaque_piece_percent": 34, "daylight_through_a_10_nm_film_percent": 49, "width_of_hyperbolic_range_eV": 0.0, "absorption_of_a_small_sphere_in_water_um2_per_um3": {"400 to 700 nm": 47, "700 to 1350 nm": 5.5}, "mean_interband_ε2_from_800_to_2500_nm": 36}, "ground_state": {"method": "r²SCAN", "program": "dft", "energy_above_hull_meV_per_atom": 37, "magnetic_order": "none"}, "notes_on_the_results": {"notes": ["The free electrons' plasma energy is 3.17 eV (2.8 along a, 3.3 along b and 3.4 along c). The plasmon is given for light polarised along c, where the crystal conducts best. That polarisation's ε₁ first rises through zero at 3.68 eV, but with an ε₂ of 3.3 that is too damped to count as a plasmon. With such a loss a zero counts only if its width is under a fifth of its energy, and this one's width is 2.87 eV. The lowest zero that is sharp, or has little loss, is the plasmon at 10.35 eV.", "For light polarised along c, the ε₂ of the transitions between bands is already over 1 at 0.3 eV, the lowest energy that is looked at, so no onset is given. A clear window, in which it stays under 1 just above the plasmon, is looked for only where the plasmon lies under 5 eV.", "At 633 nm, depending on the polarisation, it reflects 74% along a, 69% along b and 67% along c, a contrast of 7 points.", "Between 0.5 and 5 eV, a small sphere of it in water absorbs with its most prominent peak at 2.96 eV, where its cross-section for each volume is 86 μm² per μm³ and ε is −2.8 + 2.9i for the polarisation that absorbs most. The sphere's plasmon needs ε₁ near −3.5 and a small ε₂.", "From 3.68 eV to 4.95 eV, ε₁ is negative for one polarisation and positive for another, and that is the widest of several such stretches. But to count as hyperbolic it has to be larger in size than ε₂ in both, and no such range is 0.05 eV wide. Within that stretch it comes nearest at 4.04 eV, where ε is −1.4 + 3.6i along a, 0.22 + 3.4i along b and 0.71 + 3.6i along c."]}, "run_times": {"this_property": ["r²SCAN single point with independent-particle optics (16 atoms, 144 k-points, 72-point k-mesh for the optics, 293 bands, k·p interpolation between the k-points): 67 s on 16 vCPUs (AMD EPYC)."]}}